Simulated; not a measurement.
{"formula": "BaMgZnO3", "space_group": "Cmcm", "property": "refractive index and optical absorption", "method": {"name": "r²SCAN by independent particles, moved to HSE06's gap, without excitons, local fields, phonons or spin–orbit coupling", "program": "dft", "known_error": "In our tests on 54 crystals with direct gaps over 1.2 eV, it missed the refractive index measured below the gap by 3% on average, while Abbe numbers were about a quarter too high, and absorption near the edge was often only half the measured."}, "notes": ["The onsets share the error of HSE06's gap. In our tests on 31 oxides and halides of Zn, Cd, Ga, In, Ge, Sn or Sb, HSE06's gap was nearly always narrower than the measured one, by 0.55 eV on average.", "The remaining notes are on the crystal's structure and ground state.", "The gap in r²SCAN is typically 20 to 30% too narrow, by our tests."], "values": {"refractive_index_at_long_wavelengths": 1.91, "electronic_permittivity": 3.67, "refractive_index_at_589_nm": 1.95, "refractive_index_at_589_nm_by_polarisation": {"along a": 1.95, "along b": 1.96, "along c": 1.95}, "birefringence_at_long_wavelengths": 0.011, "birefringence_at_589_nm": 0.011, "abbe_number": 35, "onset_of_direct_absorption_at_1_per_μm_eV": 4.72, "onset_above_band_gap_eV": 0.8, "onset_of_direct_absorption_at_10_per_μm_eV": 5.27, "direct_absorption_at_589_nm_per_μm": 0, "efficiency_of_an_ideal_solar_cell_0.5_μm_thick_by_direct_absorption_percent": 0.0}, "structure": {"cell": {"a": 5.556, "b": 10.366, "c": 5.567}, "sites": [["Ba", "4c", 0, 0.2387, 0.25], ["Mg", "4c", 0, 0.555, 0.25], ["Zn", "4c", 0, 0.9366, 0.25], ["O", "4c", 0, 0.7462, 0.25], ["O", "8e", 0.2512, 0, 0]], "relaxed_in": "r²SCAN", "starting_structure": "a calculated one from the Alexandria database"}, "ground_state": {"method": "r²SCAN", "program": "dft", "energy_above_hull_meV_per_atom": 80, "magnetic_order": "none"}, "notes_on_the_results": {"notes": ["Every transition is moved up by 0.96 eV, which makes the least direct gap 3.95 eV, as in HSE06. The band gap in HSE06 is 3.93 eV, and without phonons nothing is absorbed between the two.", "The transition across r²SCAN's least direct gap, at Γ, is forbidden or nearly so: its Kane energy 2|p|²/m is under 0.01 eV. The first transition at that point whose mean Kane energy is 1 eV or more lies 0.77 eV higher.", "Direct absorption that is under 1 per μm, but can still matter in a thick piece, begins at the least direct gap of 3.95 eV.", "Some polarisation reaches 1 per μm at 4.70 eV, and at 4.85 eV all of them do, a spread of 0.14 eV. By axis, it is first reached at 4.73 eV along a, 4.85 eV along b and 4.70 eV along c.", "Up to 11 eV, the mean ε₂, smoothed by 0.1 eV, has a peak of 5.4 at 8.0 eV."]}, "run_times": {"this_property": ["HSE06 single point with band energies (12 atoms, 64 k-points, bands at 1 k-point): 19 s on 16 vCPUs (AMD EPYC).", "r²SCAN single point with independent-particle optics (12 atoms, 5×5×5 k-mesh, 96 bands, k·p interpolation between the k-points): 41 s on 4 vCPUs (AMD EPYC).", "r²SCAN single point with independent-particle optics (12 atoms, 5×5×5 k-mesh, 1 k-point for the optics, 30 empty bands): 15 s on 4 vCPUs (AMD EPYC).", "Together these used 8.8 vCPU-minutes."]}}